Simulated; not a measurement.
{"formula": "Na2PmYF8", "space_group": "I-4m2", "property": "relaxed structure and formation energy", "method": {"name": "r²SCAN", "program": "our DFT code", "known_error": "On compounds of trivalent lanthanides with 4f in the core in our tests, it missed measured volumes by 1.5% and five formation enthalpies by 0.1 eV per atom on average. Its competing phases and elements may have used any of our builds. Put on one zero, their energies agreed within 0.13 meV per atom in nine of ten, but about one magnetic run in fifty ended in another state."}, "notes": ["A learned potential took the relaxation's first steps, and DFT finished it. No distortion of lower symmetry was looked for, except any that an order of spins or orbitals brings, so the crystal may be unstable against one.", "The hull is built from a list of measured and predicted phases of these elements, in the same method. Most of those were relaxed by a learned potential and then loosely by DFT, which in a few left the potential's cell as it was.", "The density takes Pm's mass number as 145.", "A label such as Na1 counts that element's sites, in the structure's order.", "Our list of phases has no other structure of this formula, so none was compared.", "Pm is calculated as trivalent, with its 4f electrons held in the core, so their moment and levels are left out. Its PAW file is pslibrary's, regenerated with an added f projector that was set by agreement with VASP.", "Holding 4f in the core leaves false steps in formation energy from one lanthanide to the next. The energy above the hull mostly cancels these steps. A frozen 4f shell overstates the lanthanides' contraction. In our r²SCAN tests against measured cells, insulators' volumes were typically 2% too large with Pr or Nd and 1 to 2% too small with Dy to Tm, against 0.5% too large with Y, La or Lu.", "Promethium has no stable isotope, so this crystal is radioactive.", "The gap in r²SCAN is usually too narrow, but the 4f levels that are left out, above all Pr's and Tb's, can really lie inside a wide gap, and make the real one narrower still."], "values": {"formation_energy_eV_per_atom": -3.973, "energy_above_hull_meV_per_atom": 28, "band_gap_eV": 7.75, "gap_is_direct": true, "least_direct_gap_eV": 7.75, "density_g_per_cm3": 4.42, "volume_Å3_per_atom": 13.53, "magnetic_order_without_4f_moments": "none", "dimensions_of_bonding": 3, "is_polar": false, "nearest_neighbours_Å": {"Y–F": 2.28, "Pm–F": 2.35, "Na–F": 2.41}, "neighbours": {"Na1": "8 F at 2.41 Å [NaF₈ cube]", "Na2": "8 F at 2.41 Å [NaF₈ cube]", "Pm": "8 F at 2.35 Å [PmF₈ cube]", "Y": "8 F at 2.28 Å [YF₈ cube]", "F": "1 Y at 2.28 Å, 1 Pm at 2.35 Å and 2 Na at 2.41 Å"}, "shortest_distances_of_other_pairs_Å": {"Na–Na": 3.85, "Na–Pm": 3.85, "Na–Y": 3.85, "Pm–Y": 3.85}, "lowest_mixture_of_other_formulas": [{"formula": "NaPmF4", "space_group": "P3", "share_of_atoms": 0.5, "formation_energy_eV_per_atom": -3.991, "structure_is_by_analogy": true}, {"formula": "NaYF4", "space_group": "P3", "share_of_atoms": 0.5, "formation_energy_eV_per_atom": -4.011, "structure_is_from": "the Materials Project"}], "energy_above_that_mixture_meV_per_atom": 28}, "structure": {"cell": {"a": 5.466, "c": 10.872}, "sites": [["Na", "2a", 0, 0, 0], ["Na", "2c", 0, 0.5, 0.25], ["Pm", "2b", 0, 0, 0.5], ["Y", "2d", 0, 0.5, 0.75], ["F", "16j", 0.235, 0.2554, 0.6272]], "relaxed_in": "r²SCAN", "before_relaxation": {"source": "a calculated one from the Alexandria database", "space_group": "I-4m2", "cell": {"a": 5.547, "c": 10.975}, "sites": [["Na", "2a", 0, 0, 0], ["Na", "2c", 0, 0.5, 0.25], ["Pm", "2b", 0, 0, 0.5], ["Y", "2d", 0, 0.5, 0.75], ["F", "16j", 0.2326, 0.2546, 0.6268]]}}, "notes_on_the_results": {"notes": ["Through its 8 F, each Na shares edges with 4 Na, 4 Pm and 4 Y. Through its 8 F, Pm shares edges with 8 Na and 4 Y. Through its 8 F, Y shares edges with 8 Na and 4 Pm.", "The formation energy is relative to bcc Na, double hcp Pm, hcp Y (ferromagnetic in r²SCAN, unlike the real metal; the moments lower that metal by about 40 meV per Y atom) and F₂ molecules.", "No moments survive from a start with parallel spins.", "The band gap is direct, at Γ."]}, "run_times": {"relaxation_and_ground_state": ["The learned potential PET-OMat, first guess at the structure, which DFT may not use (12 atoms): 9 s on 4 vCPUs (AMD EPYC).", "Our DFT code, r²SCAN single point, 2 runs (12 atoms): 11 s (75 k-points, spin-polarised) and 17 s (245 k-points) on 4 vCPUs (Intel Xeon).", "Our DFT code, r²SCAN relaxation (12 atoms, 75 k-points, 5 steps): 11 s on 4 vCPUs (Intel Xeon).", "Our DFT code, r²SCAN single point with band energies, 2 runs (12 atoms, 75 k-points): 14 s (bands at 3 k-points) and 23 s (bands at 61 k-points) on 4 vCPUs (Intel Xeon).", "Together these used 5.7 vCPU-minutes."]}}